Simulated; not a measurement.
{"formula": "TiCoAs", "space_group": "Pnma", "property": "relaxed structure and formation energy", "method": {"name": "r²SCAN", "program": "dft", "known_error": "On compounds other than oxides and halides in our tests, it missed measured formation enthalpies by 0.06 eV per atom and volumes by 1.6% on average. Its competing phases and elements may have used any of our builds. Put on one zero, their energies agreed within 0.13 meV per atom in nine of ten, but about one magnetic run in fifty ended in another state."}, "notes": ["A learned potential took the relaxation's first steps, and DFT finished it. No distortion of lower symmetry was looked for, except any that an order of spins or orbitals brings, so the crystal may be unstable against one.", "The hull is built from a list of measured and predicted phases of these elements, in the same method. Most of those were relaxed by a learned potential and then loosely by DFT, which in a few left the potential's cell as it was.", "In our tests the cohesive energies of 22 transition metals missed by 0.4 eV per atom on average, and a compound carries its elements' errors in proportion.", "The states at the Fermi level are averaged over about 0.1 eV.", "The formation energy is relative to ω-Ti (lower in r²SCAN than its usual form), ferromagnetic fcc Co (lower in r²SCAN than its usual form) and black As (not its usual form).", "r²SCAN puts the magnetic metals Cr, Fe and Co too low in energy beside many of their compounds, so one that has been made can seem unstable, most of all where that element is among its competing phases. In our tests, the formation energies of CoSb, Co₂P, Zr₂Co, HfCo₂, FeGe, FeSi and Cr₃Si lay about 0.1 to 0.2 eV per atom above measured ones, but those of Pt's alloys with Cr or Fe (CrPt₃, FePt, FePt₃ and Fe₃Pt) lay about as far below."], "structure": {"cell": {"a": 6.2, "b": 3.679, "c": 6.989}, "sites": [["Ti", "4c", 0.0242, 0.25, 0.1846], ["Co", "4c", 0.1362, 0.25, 0.5623], ["As", "4c", 0.2614, 0.25, 0.8803]], "relaxed_in": "r²SCAN", "before_relaxation": {"source": "a calculated one from the Materials Cloud three-dimensional crystals database, as copied in the data set Massive Atomic Diversity", "space_group": "Pnma", "cell": {"a": 6.154, "b": 3.665, "c": 6.977}, "sites": [["Ti", "4c", 0.0252, 0.25, 0.1841], ["Co", "4c", 0.1371, 0.25, 0.5614], ["As", "4c", 0.2606, 0.25, 0.8792]]}}, "values": {"formation_energy_eV_per_atom": -0.764, "energy_above_hull_meV_per_atom": 95, "cohesive_energy_eV_per_atom": 4.86, "band_gap_eV": 0.0, "states_at_fermi_level_per_eV_per_atom": 0.19, "unenhanced_sommerfeld_coefficient_mJ_per_K2_per_mol_of_atoms": 0.44, "density_g_per_cm3": 7.57, "volume_Å3_per_atom": 13.28, "magnetic_order": "none", "dimensions_of_bonding": 3, "is_polar": false, "nearest_neighbours_Å": {"Co–As": 2.33, "Ti–As": 2.59}, "neighbours": {"Ti": "5 As (3 at 2.59 and 2 at 2.65 Å), 6 Co at 2.73 to 2.96 Å and 4 Ti (2 at 3.18 and 2 at 3.23 Å) [1 more As at 3.45 Å]", "Co": "4 As (2 at 2.33, 1 at 2.35 and 1 at 2.36 Å), 2 Co at 2.64 Å and 6 Ti at 2.73 to 2.96 Å [CoAs₄ tetrahedron, angles 99 to 115°]", "As": "4 Co (2 at 2.33, 1 at 2.35 and 1 at 2.36 Å) and 5 Ti (3 at 2.59 and 2 at 2.65 Å)"}, "lowest_mixture_of_other_formulas": [{"formula": "TiAs", "space_group": "P6_3/mmc", "share_of_atoms": 0.667, "formation_energy_eV_per_atom": -1.06, "structure_is_from": "the Materials Project"}, {"formula": "Co", "share_of_atoms": 0.333}], "energy_above_that_mixture_meV_per_atom": -58}, "notes_on_the_results": {"notes": ["Through its 5 As, Ti shares edges with 6 Ti and 6 Co, and corners with 8 Ti (Ti–As–Ti 135 to 138°) and 8 Co. Through its 4 As, Co shares edges with 6 Ti and 2 Co, and corners with 8 Ti and 8 Co (Co–As–Co 105 to 127°).", "The crystal lies 95 meV per atom above another structure of this formula, one built by analogy with a form of TiCoSb, in space group F-43m. That structure has a formation energy of −0.859 eV per atom and 14.4 Å³ per atom, and is listed with 3 atoms in its primitive cell. On its own mesh of k-points, that structure's gap is 1.5 eV in r²SCAN.", "The relaxed crystal is itself among the listed phases, one built by analogy with a form of TiNiAs.", "No lower state came from starting with parallel or opposed spins.", "It has no gap, as the valence and conduction bands overlap, by at least 0.21 eV."]}, "run_times": {"relaxation_and_ground_state": ["r²SCAN single point, 9 runs (12 atoms): from 17 s (240 k-points, light settings) to 47 s (224 k-points, spin-polarised, light settings) on 4 vCPUs, summing to 4.2 min.", "r²SCAN single point, 3 runs (spin-polarised, light settings): from 17 s (12 atoms, 224 k-points) to 33 s (24 atoms, 112 k-points) on 16 vCPUs (AMD EPYC), summing to 73 s.", "r²SCAN relaxation (12 atoms, 240 k-points, 6 steps): 10 s on 16 vCPUs (AMD EPYC).", "r²SCAN single point with band energies, 2 runs (12 atoms, 280 k-points): 14 s (bands at 254 k-points) and 30 s (bands at 788 k-points) on 16 vCPUs (AMD EPYC).", "r²SCAN single point with band energies, 2 runs (12 atoms, 280 k-points): 15 s (bands at 10 k-points) and 18 s (bands at 23 k-points) on 4 vCPUs (AMD EPYC).", "Together these used 53 vCPU-minutes."]}}